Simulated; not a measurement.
{"formula": "Tl2TcCl6", "space_group": "Fm-3m", "property": "refractive index and optical absorption", "method": {"name": "r²SCAN+rVV10 by independent particles, moved to HSE06's gap, without excitons, local fields, phonons or spin–orbit coupling", "program": "dft", "known_error": "We have no test on magnets, and in our tests on 54 other crystals with direct gaps over 1.2 eV, it missed the refractive index measured below the gap by 3% on average."}, "notes": ["Spin–orbit coupling, which is left out, may change the gap and this spectrum.", "The onsets share the error of HSE06's gap. In our one test on a magnet of a 4d or 5d metal HSE06's gap was about 2 eV wider than the measured one, and in 44 magnetic insulators of 3d metals it missed by 0.7 eV on average.", "The remaining notes are on the crystal's structure and ground state.", "Without a U, the gap in r²SCAN+rVV10 of a compound with moments on an open d shell can be several times too narrow.", "r²SCAN+rVV10 can choose the wrong magnetic order, or give one to a crystal that really has none."], "caution": "Some of these results are doubtful; see the notes after them.", "structure": {"cell": {"a": 9.726}, "sites": [["Tl", "8c", 0.25, 0.25, 0.25], ["Tc", "4a", 0, 0, 0], ["Cl", "24e", 0.2421, 0, 0]], "relaxed_in": "r²SCAN+rVV10", "starting_structure": "a calculated one, made by putting other elements into a structure from the Materials Project or the Crystallography Open Database and relaxing it with the learned potential PET-OMat"}, "values": {"refractive_index_at_long_wavelengths": 2.14, "electronic_permittivity": 4.58, "refractive_index_at_589_nm": 2.24, "abbe_number": 13, "onset_of_direct_absorption_at_1_per_μm_eV": 3.11, "onset_above_band_gap_eV": 0.36, "onset_of_direct_absorption_at_10_per_μm_eV": 3.18, "direct_absorption_at_589_nm_per_μm": 0, "efficiency_of_an_ideal_solar_cell_0.5_μm_thick_by_direct_absorption_percent": 2.7}, "ground_state": {"method": "r²SCAN+rVV10", "program": "dft", "energy_above_hull_meV_per_atom": 0, "magnetic_order": "antiferromagnetic"}, "notes_on_the_results": {"notes": ["Every transition is moved up by 1.00 eV, which makes the least direct gap 3.07 eV, as in HSE06. The band gap in HSE06 is 2.75 eV, and without phonons nothing is absorbed between the two.", "The transition across r²SCAN+rVV10's least direct gap is forbidden or nearly so: its Kane energy 2|p|²/m is under 0.01 eV. The first transition at that point whose mean Kane energy is 1 eV or more lies 1.07 eV higher.", "The polarisations' onsets lie close together: their spread, from where one reaches 1 per μm to where all do, is 0.01 eV.", "Up to 10 eV, the mean ε₂, smoothed by 0.1 eV, has 6 peaks, of which the lowest in energy and the most prominent are 1.5 at 3.3 eV, 4.5 at 4.2 eV, 3.0 at 5.4 eV and 7.2 at 7.0 eV.", "Sunlight (AM1.5G) offers 3.5 mA/cm² above the band gap of 2.75 eV, of which a film 500 nm thick on a mirror, with no reflection at its front, absorbs 1.2 by direct transitions. With only the radiative loss of a perfect absorber with that gap, a film's efficiency would be 2.7%. With so indirect a gap a real film also absorbs with a phonon's help, as silicon does, and could be far more efficient.", "In a magnet one shift for all transitions is crude, and those within an ion's own shell, which colour many such crystals, are missing. Its magnetic order, with its orbitals, has less symmetry than the given structure, and so adds to any difference between polarisations. Domains, or warmth, would average that part out. With Tl, spin–orbit coupling could lower the edge by anything from almost nothing to about 1.2 eV, and no value from this spectrum is corrected for that. If p, d or f levels of Tl form a band edge, spin–orbit coupling mixes them, which can brighten a weak or forbidden transition, though not one that parity forbids.", "The order of its spins splits polarisations that the given structure makes alike, so the spread of the onsets is unsure, and the birefringence may owe something to that order."]}, "run_times": {"this_property": ["HSE06 single point with band energies (18 atoms, 3×3×3 k-mesh, bands at 5 k-points, spin-polarised): 59 s on 16 vCPUs (Intel Xeon).", "r²SCAN+rVV10 single point with independent-particle optics (18 atoms, 108 k-points, 177 bands, k·p interpolation between the k-points, spin-polarised): 1.8 min on 16 vCPUs (Intel Xeon).", "r²SCAN+rVV10 single point with independent-particle optics (18 atoms, 108 k-points, 1 k-point for the optics, 42 empty bands, spin-polarised): 41 s on 16 vCPUs (Intel Xeon).", "Together these used 56 vCPU-minutes."]}}